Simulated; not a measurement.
{"series": "Core levels after adsorption of ethyl compounds, EtX, on bare Pt(111)", "what_changes": "the head group X", "about": "These values are gathered from the members' own records, and the series may have further members that aren't given here. A pair of members is compared in the methods that have both. The methods disagree on it if two put it in opposite orders, each by more than any stated margin, and it's otherwise too close to tell if one is within that margin. Signs are counted likewise. A percentage is null where the mean size is within the margin. Agreement between methods doesn't show that they're right.", "quantities": [{"quantity": "shift of the named atom's line from the free molecule's, in eV", "methods_and_checks": ["Plane-wave PAW DFT in VASP 6.6.1, as the difference of total energies with and without a core hole, corrected on a surface for the hole's periodic images. Each functional takes the same structure, which r²SCAN+rVV10 in our DFT code relaxed, mostly from a learned potential's proposal. Each element's binding energies are tied to one measured line, so the functionals' agreement on their size shows little, and it's their changes between members that test them. The runs have a frozen core, and on our test molecules r²SCAN's 2p shifts of Al, Si, P and S were on average 6 to 7% larger than all-electron PySCF's, by up to 0.6 eV, and some metals' were off by as large a share or more. A small shift whose initial- and final-state parts nearly cancel can be off by a larger one. A member with unlike atoms of an element gives the sort that its note names. Unless the quantity names an element, that atom can be of another element from one member to the next, as the one that binds comes first. Outside metals each face has its own zero, its vacuum level, so a change of binding energy between faces includes that of their potentials, and spectra wouldn't show it as it stands. Members can differ in their site and coverage, and their own records have the known errors."], "members": [{"member": "EtOH", "note": "1s of O in EtOH, bonded to H and C, and to Pt of the surface; counted from free EtOH's O bonded to H and C", "r²SCAN": -0.75, "RPBE": -0.94, "PBEsol": -0.75}, {"member": "EtSH", "note": "2p3/2 of S in EtSH, bonded to H and C, and to Pt of the surface; counted from free EtSH's S bonded to H and C; its sort is unchecked against measurements", "r²SCAN": 0.1, "RPBE": -0.14, "PBEsol": 0.05}], "agreement": {"margin": 0.1, "all methods": {"on_each_member's_sign": {"agree": 1, "disagree": 0, "too_close_to_tell": 1}, "on_each_pair's_order": {"agree": 1, "disagree": 0}}, "RPBE against r²SCAN": {"on_each_member's_sign": {"agree": 1, "disagree": 0, "too_close_to_tell": 1}, "on_each_pair's_order": {"agree": 1, "disagree": 0}, "mean_difference": -0.215, "mean_absolute_difference_as_percent_of_the_mean_size": 50.6, "mean_absolute_difference_in_changes_between_members_as_percent_of_their_mean_size": 5.9}, "PBEsol against r²SCAN": {"on_each_member's_sign": {"agree": 1, "disagree": 0, "too_close_to_tell": 1}, "on_each_pair's_order": {"agree": 1, "disagree": 0}, "mean_difference": -0.025, "mean_absolute_difference_as_percent_of_the_mean_size": 5.9, "mean_absolute_difference_in_changes_between_members_as_percent_of_their_mean_size": 5.9}}}, {"quantity": "C 1s binding energy from the Fermi level, in eV", "methods_and_checks": ["Plane-wave PAW DFT in VASP 6.6.1, as the difference of total energies with and without a core hole, corrected on a surface for the hole's periodic images. Each functional takes the same structure, which r²SCAN+rVV10 in our DFT code relaxed, mostly from a learned potential's proposal. Each element's binding energies are tied to one measured line, so the functionals' agreement on their size shows little, and it's their changes between members that test them. The runs have a frozen core, and on our test molecules r²SCAN's 2p shifts of Al, Si, P and S were on average 6 to 7% larger than all-electron PySCF's, by up to 0.6 eV, and some metals' were off by as large a share or more. A small shift whose initial- and final-state parts nearly cancel can be off by a larger one. A member with unlike atoms of an element gives the sort that its note names. Unless the quantity names an element, that atom can be of another element from one member to the next, as the one that binds comes first. Outside metals each face has its own zero, its vacuum level, so a change of binding energy between faces includes that of their potentials, and spectra wouldn't show it as it stands. Members can differ in their site and coverage, and their own records have the known errors."], "members": [{"member": "EtOH", "note": "1s of C in EtOH, bonded to 2 H, O and C", "r²SCAN": 285.73, "RPBE": 285.73, "PBEsol": 285.64}, {"member": "EtSH", "note": "1s of C in EtSH, bonded to 2 H, C and S; its sort is unchecked against measurements", "r²SCAN": 284.89, "RPBE": 284.88, "PBEsol": 284.84}], "agreement": {"margin": 0.1, "all methods": {"on_each_member's_sign": {"agree": 2, "disagree": 0}, "on_each_pair's_order": {"agree": 1, "disagree": 0}}, "RPBE against r²SCAN": {"on_each_member's_sign": {"agree": 2, "disagree": 0}, "on_each_pair's_order": {"agree": 1, "disagree": 0}, "mean_difference": -0.005, "mean_absolute_difference_as_percent_of_the_mean_size": 0.0, "mean_absolute_difference_in_changes_between_members_as_percent_of_their_mean_size": 1.2}, "PBEsol against r²SCAN": {"on_each_member's_sign": {"agree": 2, "disagree": 0}, "on_each_pair's_order": {"agree": 1, "disagree": 0}, "mean_difference": -0.07, "mean_absolute_difference_as_percent_of_the_mean_size": 0.0, "mean_absolute_difference_in_changes_between_members_as_percent_of_their_mean_size": 4.8}}}, {"quantity": "shift from the substrate's own line, of a surface atom that the species has changed, in eV", "methods_and_checks": ["Plane-wave PAW DFT in VASP 6.6.1, as the difference of total energies with and without a core hole, corrected on a surface for the hole's periodic images. Each functional takes the same structure, which r²SCAN+rVV10 in our DFT code relaxed, mostly from a learned potential's proposal. Each element's binding energies are tied to one measured line, so the functionals' agreement on their size shows little, and it's their changes between members that test them. The runs have a frozen core, and on our test molecules r²SCAN's 2p shifts of Al, Si, P and S were on average 6 to 7% larger than all-electron PySCF's, by up to 0.6 eV, and some metals' were off by as large a share or more. A small shift whose initial- and final-state parts nearly cancel can be off by a larger one. A member with unlike atoms of an element gives the sort that its note names. Unless the quantity names an element, that atom can be of another element from one member to the next, as the one that binds comes first. Outside metals each face has its own zero, its vacuum level, so a change of binding energy between faces includes that of their potentials, and spectra wouldn't show it as it stands. Members can differ in their site and coverage, and their own records have the known errors."], "members": [{"member": "EtOH", "note": "4f7/2 of surface Pt bonded to 9 Pt, and to O of the species", "r²SCAN": -0.11, "RPBE": -0.14, "PBEsol": -0.13}, {"member": "EtSH", "note": "4f7/2 of surface Pt bonded to 9 Pt, and to S of the species; its sort is unchecked against measurements", "r²SCAN": 0.52, "RPBE": 0.44, "PBEsol": 0.42}], "agreement": {"margin": 0.1, "all methods": {"on_each_member's_sign": {"agree": 2, "disagree": 0}, "on_each_pair's_order": {"agree": 1, "disagree": 0}}, "RPBE against r²SCAN": {"on_each_member's_sign": {"agree": 2, "disagree": 0}, "on_each_pair's_order": {"agree": 1, "disagree": 0}, "mean_difference": -0.055, "mean_absolute_difference_as_percent_of_the_mean_size": 17.5, "mean_absolute_difference_in_changes_between_members_as_percent_of_their_mean_size": 7.9}, "PBEsol against r²SCAN": {"on_each_member's_sign": {"agree": 2, "disagree": 0}, "on_each_pair's_order": {"agree": 1, "disagree": 0}, "mean_difference": -0.06, "mean_absolute_difference_as_percent_of_the_mean_size": 19.0, "mean_absolute_difference_in_changes_between_members_as_percent_of_their_mean_size": 12.7}}}]}